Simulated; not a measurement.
{"formula": "Cs2RbMnF6", "space_group": "I4/m", "property": "refractive index and optical absorption", "method": {"name": "r²SCAN+U by independent particles, moved to HSE06's gap, without excitons, local fields, phonons or spin–orbit coupling", "program": "dft", "known_error": "We have no test on magnets, and in our tests on 54 other crystals with direct gaps over 1.2 eV, it missed the refractive index measured below the gap by 3% on average."}, "notes": ["The onsets share the error of HSE06's gap. In our tests on 44 magnetic insulators of 3d metals, HSE06 missed the measured gap, mostly an edge of absorption, by 0.7 eV on average, and was usually too wide.", "Coordinates of k are in the reciprocal axes of the conventional cell.", "The remaining notes are on the crystal's structure and ground state.", "In our tests on five chlorides and bromides, the gap in r²SCAN with a U was up to 1.5 eV too narrow. We have tested no fluoride, whose gap may be several eV too narrow.", "r²SCAN+U can choose the wrong magnetic order, or give one to a crystal that really has none."], "caution": "Some of these results are doubtful; see the notes after them.", "structure": {"cell": {"a": 6.417, "c": 9.531}, "sites": [["Cs", "4d", 0, 0.5, 0.25], ["Rb", "2a", 0, 0, 0], ["Mn", "2b", 0, 0, 0.5], ["F", "4e", 0, 0, 0.2796], ["F", "8h", 0.2896, 0.2979, 0]], "relaxed_in": "r²SCAN+U (U = 1.7 eV on Mn)", "starting_structure": "a calculated one from the Open Quantum Materials Database"}, "values": {"refractive_index_at_long_wavelengths": 1.51, "electronic_permittivity": 2.27, "refractive_index_at_589_nm": 1.52, "refractive_index_at_589_nm_by_polarisation": {"across c": 1.53, "along c": 1.49}, "birefringence_at_long_wavelengths": 0.041, "birefringence_at_589_nm": 0.044, "abbe_number": 70, "onset_of_direct_absorption_at_1_per_μm_eV": 6.07, "onset_above_band_gap_eV": 2.53, "onset_of_direct_absorption_at_10_per_μm_eV": 7.0, "direct_absorption_at_589_nm_per_μm": 0, "efficiency_of_an_ideal_solar_cell_0.5_μm_thick_by_direct_absorption_percent": 0.3}, "ground_state": {"method": "r²SCAN+U", "program": "dft", "energy_above_hull_meV_per_atom": 0, "magnetic_order": "ferromagnetic", "kind_of_order_is_decided_in_this_method": false}, "notes_on_the_results": {"notes": ["Every transition is moved up by 1.83 eV, which makes the least direct gap 3.59 eV, as in HSE06. The band gap in HSE06 is 3.54 eV, and without phonons nothing is absorbed between the two.", "The transition across r²SCAN+U's least direct gap, at the zone-boundary point k = (0.5, 0.5, 0.5), is forbidden or nearly so: its Kane energy 2|p|²/m is under 0.01 eV. No transition at that point up to 3.0 eV higher has a mean Kane energy of 1 eV.", "Direct absorption that is under 1 per μm, but can still matter in a thick piece, begins at the least direct gap of 3.59 eV.", "Some polarisation reaches 1 per μm at 3.68 eV, but from 3.79 to 6.04 eV none does, and only at 8.15 eV do they all. By axis, it is first reached at 3.68 eV across c and 8.15 eV along c. In between, the strongest absorption falls back to 0.00 per μm, at 4.02 eV.", "Up to 11 eV, the mean ε₂, smoothed by 0.1 eV, has 5 peaks, of which the lowest in energy and the most prominent are 0.11 at 6.3 eV, 0.82 at 7.1 eV, 1.6 at 8.1 eV and 1.3 at 9.4 eV.", "The shift exceeds the gap that it corrects, so the strength of the absorption near the edge is uncertain. Where that absorption is strong, the index is uncertain too, even at long wavelengths. In a magnet one shift for all transitions is crude, and those within an ion's own shell, which colour many such crystals, are missing.", "A weaker band lies below the main absorption, and the onset at 1 per μm may be either's.", "The remaining notes are on the crystal's structure and ground state.", "The crystal's structure is within 0.1 Å of space group I4/mmm.", "The magnetic order is undecided, since the lowest states are too close to rank with confidence."]}, "run_times": {"this_property": ["HSE06 single point with band energies (10 atoms, 4×4×4 k-mesh, bands at 1 k-point, spin-polarised): 31 s on 16 vCPUs (Intel Xeon).", "r²SCAN+U single point with independent-particle optics (10 atoms, 6×6×6 k-mesh, 88 bands, k·p interpolation between the k-points, spin-polarised): 1.8 min on 4 vCPUs (Intel Xeon).", "r²SCAN+U single point with independent-particle optics (10 atoms, 6×6×6 k-mesh, 1 k-point for the optics, 22 empty bands, spin-polarised): 62 s on 4 vCPUs (Intel Xeon).", "Together these used 20 vCPU-minutes."]}}